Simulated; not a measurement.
{"formula": "Ca8IrAu2", "space_group": "Cm", "property": "Bader charges", "method": {"name": "r²SCAN, with Bader's analysis of the density", "program": "our DFT code", "known_error": "In our tests on over 100 crystals, our DFT code's and VASP's mean charges of an element differed by 0.01 e in the median, and by about 0.3 e at most, in perchlorates, where our DFT code's match a calculation with all the electrons."}, "notes": ["Sites are numbered by element in the order of the structure's list, and are given only where an element's atoms differ by 0.05 e or more.", "A Bader charge is not an oxidation state: in a salt it's usually smaller, and in an alloy it also counts how the atoms share the space.", "Our own script averages the atoms' charges, and gives any maximum of the density on a bond between two like atoms of a non-metal or metalloid to those atoms.", "Electrons between the atoms, as in an electride, count as an atom's unless the density has a maximum there.", "The values leave out spin–orbit coupling."], "structure": {"cell": {"a": 8.562, "b": 13.378, "c": 6.616, "beta": 113.83}, "sites": [["Ca", "2a", 0, 0, 0], ["Ca", "2a", 0.3188, 0, 0.6306], ["Ca", "4b", 0.1374, 0.3115, 0.7719], ["Ca", "4b", 0.3718, 0.3744, 0.3858], ["Ca", "4b", 0.4415, 0.1342, 0.1597], ["Ir", "2a", 0.6524, 0, 0.0185], ["Au", "4b", 0.195, 0.1878, 0.3683]], "relaxed_in": "r²SCAN", "starting_structure": "a calculated one from the Alexandria database"}, "values": {"mean_charges_e": {"Ca": 1.11, "Ir": -3.41, "Au": -2.75}, "charges_of_unlike_sites_e": {"Ca1": 1.19, "Ca2": 1.21, "Ca3": 1.19, "Ca4": 0.94, "Ca5": 1.13}, "mean_basin_volumes_Å3": {"Ca": 21.0, "Ir": 59.4, "Au": 59.5}}, "ground_state": {"method": "r²SCAN", "program": "our DFT code", "energy_above_hull_meV_per_atom": 63, "magnetic_order": "none"}, "run_times": {"this_property": ["Our DFT code, r²SCAN single point with Bader charges (11 atoms, 270 k-points): 27 s on 16 vCPUs (AMD EPYC)."]}}